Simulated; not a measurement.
{"formula": "HfNiSn", "space_group": "F-43m", "property": "point defect", "of": {"defect": "Ga on Sn's site"}, "method": {"name": "HSE06 supercell at one k-point, with the atoms held where r²SCAN left them after a search in PBEsol, and corrected for its size", "program": "VASP 6.6.1, with our DFT code for the band gap and the permittivities, and pydefect 0.10.1 for the correction"}, "notes": ["Charges from +1 to −1 were calculated, in a supercell of 48 atoms whose images lie 10.5 Å apart. There, at one mean-value k-point, away from Γ, VASP relaxed eight defect structures with PBEsol, and then, with r²SCAN, the best at each charge that the defect held. A relaxation stops, often at its first step in the second functional, once it is predicted to gain under 4 meV more in the first or 8 meV in the second, and that gain is counted. One that runs out of steps may have up to 50 meV left. The size correction (after Kumagai and Oba) uses a static permittivity of 23.", "This method can miss carriers that trap themselves on low-spin Co in its oxides, so it may miss one on Ni here, and a shallow level may in truth be deep.", "Only the nearest neighbours are listed, so longer bonds may be left out.", "A shallow level's depth isn't the hybrid's own, since the model takes its mass and permittivity from the study in r²SCAN.", "The remaining notes are on the crystal's structure and ground state.", "In an intermetallic compound, boride, carbide or silicide of a transition metal, the gap in r²SCAN can be too wide as well as too narrow."], "caution": "Some of these results are doubtful; see the notes after them.", "structure": {"cell": {"a": 6.077}, "sites": [["Hf", "4a", 0, 0, 0], ["Ni", "4c", 0.25, 0.25, 0.25], ["Sn", "4b", 0.5, 0.5, 0.5]], "relaxed_in": "r²SCAN", "starting_structure": "a calculated one from the Materials Project"}, "values": {"host_band_gap_eV": 0.46, "stable_charges": [0, -1], "transition_levels": [{"charges": "0/-1", "above_valence_band_eV": 0.03, "below_conduction_band_eV": 0.43, "kind": "shallow acceptor"}]}, "ground_state": {"method": "r²SCAN", "program": "our DFT code", "energy_above_hull_meV_per_atom": 0, "magnetic_order": "none"}, "notes_on_the_results": {"notes": ["VASP then ran HSE06 on two of the defect's structures and on the perfect cell, with the atoms held. Those are the states that were stable in r²SCAN or might become so, and the hybrid hasn't tested any other charge. The valence-band top is the perfect cell's highest level, moved by r²SCAN's step from its k-point to the true top, and the gap of 0.5 eV is HSE06's by our DFT code. These values leave out spin–orbit coupling, which narrows the ground state's gap by 0.07 eV.", "As the Fermi level rises through the gap, the defect's charge goes from 0 to −1. (0/−1) is shallow: no deeper state of its hole was found, and a hydrogen-like model with a calculated band mass of 1.4 free-electron masses binds it by roughly 0.034 eV. No positive state was found to be stable in the gap.", "Counting from the valence-band top, the study from r²SCAN's energies, in the same gap, has (0/−1) shallow, about 0.034 eV from the valence-band top by a hydrogen-like model.", "At a charge of −1, it has 4 Ni at 2.60 Å and 6 Hf at 2.97 Å, where Sn had 4 Ni at 2.63 Å and 6 Hf at 3.04 Å.", "In HSE06 some of the charge is in a band at a charge of 0, so that state is left out.", "These further numbers aren't settled. A state at a charge of 0 isn't counted, since some of the charge is in a band. If it is counted, then by HSE06's own states, at 0 and −1, (0/−1) lies 0.02 eV inside the valence band. The energy of so spread a hole depends on the cell. At its one k-point, the perfect crystal's highest filled level lies 0.28 eV below the valence-band top, and the hole gains up to 0.15 eV by exchange with itself.", "The remaining notes are on the crystal's structure and ground state.", "Learned potentials relaxed some other structures of this formula and put them higher, and DFT didn't calculate them, so one may still be lower."], "on_the_method": {"known_error": "Only two deep acceptors' levels were checked, which were 0.06 and 0.13 eV deeper than measured."}}, "run_times": {"this_property": ["Our DFT code, r²SCAN single point (3 atoms, 6×6×6 k-mesh): 5 s on 4 vCPUs (AMD EPYC).", "Our DFT code, HSE06 single point with band energies (3 atoms, 7×7×7 k-mesh, bands at 2 k-points): 20 s on 16 vCPUs (AMD EPYC).", "Our DFT code, r²SCAN single point with band energies (3 atoms, 7×7×7 k-mesh, bands at 4 k-points): 5 s on 4 vCPUs (AMD EPYC).", "Our DFT code, r²SCAN DFPT Γ-point phonons, permittivity and Born charges with their ground state (3 atoms, 7×7×7 k-mesh, further k-points of its own for the field's response): 38 s on 4 vCPUs (Intel Xeon Platinum 8259CL).", "pydefect, finite-size charge corrections, 8 runs: 1 to 3 s each on 4 vCPUs (AMD EPYC), summing to 16 s.", "Its runs, timed or not, include those on the perfect crystal, and the semilocal search for the defect's structures."]}}